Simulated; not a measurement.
{"formula": "Cu4Au3Al2", "space_group": "P-1", "property": "optical response and colour of a metal", "method": {"name": "r²SCAN", "program": "dft", "known_error": "In our tests on 21 metals, its reflectance near 633 nm missed the measured one by 4 percentage points in the median, but by 19 to 28 in copper, TiN and AuAl₂, and in an earlier test by 38 in VN."}, "notes": ["The spectrum is that of independent particles, without local fields or spin–orbit coupling. The free electrons' damping isn't calculated, but taken as 0.1 eV. The transitions between bands are smeared by 0.1 eV, and their lifetimes, which would smooth peaks and dips, are left out.", "A reflectance is a flat surface's at normal incidence, and the colour is that of its mirror reflection in daylight. They and ε are means over polarisations. The film is free-standing and has that mean ε, and the sunlight is AM1.5G. The sphere is far smaller than the wavelength, and a value for a range is a mean over photon energy.", "r²SCAN puts the filled d bands of Cu and Au too high, so any transitions from them begin too low, in a true metal by some tenths of an eV.", "The lowest plasmon is taken as the first energy at which ε₁ rises through zero with an ε₂ under 2, or under 5 if that zero is sharp."], "values": {"unscreened_plasma_energy_of_free_electrons_eV": 7.01, "least_unscreened_plasma_energy_over_polarisations_eV": 6.35, "polarisation_of_plasmon_and_onset": "in the direction in which the crystal conducts best", "lowest_plasmon_eV": null, "interband_onset_eV": null, "reflectance_percent": {"450 nm": 53, "550 nm": 58, "633 nm": 70, "650 nm": 73}, "permittivity_at_633_nm": {"ε1": -11, "ε2": 9.2}, "interband_ε2": {"0.5 eV": 116, "0.75 eV": 49, "1 eV": 27, "1.25 eV": 16, "1.5 eV": 12, "2 eV": 8.7, "3 eV": 10, "5 eV": 5.6}, "plasmonic_quality_−ε1/ε2_at_633_nm": 1.2, "colour_CIELAB": {"L*": 82, "a*": 5, "b*": 6, "C*": 8}, "sunlight_absorbed_by_an_opaque_piece_percent": 26, "daylight_through_a_10_nm_film_percent": 36, "width_of_hyperbolic_range_eV": 0.0, "absorption_of_a_small_sphere_in_water_um2_per_um3": {"400 to 700 nm": 22, "700 to 1350 nm": 2.6}, "mean_interband_ε2_from_800_to_2500_nm": 37}, "structure": {"cell": {"a": 4.527, "b": 4.767, "c": 7.021, "alpha": 72.42, "beta": 77.53, "gamma": 62}, "sites": [["Cu", "2i", 0.1116, 0.7747, 0.6624], ["Cu", "2i", 0.3218, 0.3596, 0.9961], ["Au", "1a", 0, 0, 0], ["Au", "2i", 0.449, 0.1268, 0.6703], ["Al", "2i", 0.2309, 0.54, 0.3242]], "relaxed_in": "r²SCAN", "starting_structure": "a calculated one from the Alexandria database"}, "ground_state": {"method": "r²SCAN", "program": "dft", "energy_above_hull_meV_per_atom": 25, "magnetic_order": "none"}, "notes_on_the_results": {"notes": ["The free electrons' plasma energy is 7.01 eV (7.5 at 14° from a, 7.1 at 20° from b and 6.4 at 16° from c). The plasmon is given for light polarised in the direction in which the crystal conducts best. That polarisation's ε₁ first rises through zero at 10.98 eV, but with an ε₂ of 2.4 that is too damped to count as a plasmon. With such a loss a zero counts only if its width is under a fifth of its energy, and this one's width is more than that energy. That polarisation has no plasmon up to 21 eV.", "Up to 8 eV, the mean ε₂ of the transitions between bands has a local peak of 11 at 2.7 eV. For light polarised in the direction in which the crystal conducts best, the ε₂ of the transitions between bands is already over 1 at 0.3 eV, the lowest energy that is looked at, so no onset is given.", "At 633 nm, depending on the polarisation, the reflectance runs from 66 to 76%, a contrast of 10 points.", "The absorption of a small sphere of it in water has no strong, clear peak between 0.5 and 5 eV, but rises to 84 μm² per μm³ by 5 eV. The sphere's plasmon needs ε₁ near −3.5 and a small ε₂."]}, "run_times": {"this_property": ["r²SCAN single point with independent-particle optics (9 atoms, 540 k-points, 111 bands, k·p interpolation between the k-points): 84 s on 16 vCPUs (AMD EPYC)."]}}